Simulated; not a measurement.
{"formula": "La2Zn2O5", "space_group": "Pnma", "property": "point defect", "of": {"defect": "La vacancy"}, "method": {"name": "r²SCAN supercell at one k-point, searched from several starting structures in PBEsol, corrected for its size, and set against HSE06's band edges", "program": "VASP 6.6.1, with our DFT code for the band edges and the permittivity, and pydefect 0.10.1 for the correction"}, "notes": ["Charges from +1 to −3 were calculated, in a supercell of 144 atoms whose images lie 11.4 Å apart. There, at one mean-value k-point, away from Γ, VASP relaxed 40 defect structures with PBEsol, and then, with r²SCAN, the best at each charge that the defect held. A relaxation stops, often at its first step in the second functional, once it is predicted to gain under 4 meV more in the first or 8 meV in the second, and that gain is counted. One that runs out of steps may have up to 50 meV left. The size correction (after Kumagai and Oba) uses a static permittivity of 23 to 27 by axis.", "The remaining notes are on the crystal's structure and ground state.", "The gap of an oxide of Zn, Cd, In or tetravalent Sn in r²SCAN is often half the real one."], "caution": "Some of these results are doubtful; see the notes after them.", "structure": {"cell": {"a": 5.545, "b": 15.868, "c": 5.682}, "sites": [["La", "8d", 0.0288, 0.1133, 0.4882], ["Zn", "4a", 0, 0, 0], ["Zn", "4c", 0.0439, 0.25, 0.9487], ["O", "4c", 0.399, 0.25, 0.8775], ["O", "8d", 0.0353, 0.6415, 0.9189], ["O", "8d", 0.2143, 0.5174, 0.2878]], "relaxed_in": "r²SCAN", "starting_structure": "a calculated one from the Alexandria database"}, "values": {"host_band_gap_eV": 3.4, "stable_charges": [-2, -3], "further_charges_may_be_stable": true, "transition_levels": [{"charges": "-2/-3", "above_valence_band_eV": null, "below_conduction_band_eV": null}], "formation_energy_with_fermi_level_at_valence_band_top_eV": {"-2": null, "-3": 3.93}, "formation_energy_with_fermi_level_in_mid_gap_eV": -1.17, "growth_for_these_energies": {"favours_the_defect": "most", "chemical_potentials_from_elements_at_0_K_eV": {"La": -7.56}, "in_equilibrium_with": ["the phases into which the crystal would decompose, in its place", "O₂ gas at 1000 K and 1 bar", "solid La₂O₃ from the Materials Project"]}, "opposite_growth": {"chemical_potentials_from_elements_at_0_K_eV": {"La": -4.3}, "in_equilibrium_with": ["the phases into which the crystal would decompose, in its place", "elemental Zn", "solid La₂O₃ from the Materials Project", "solid ZnO from the Materials Project"], "adds_to_formation_energy_eV": 3.26}}, "ground_state": {"method": "r²SCAN", "program": "our DFT code", "energy_above_hull_meV_per_atom": 52, "magnetic_order": "none"}, "notes_on_the_results": {"notes": ["Aligned by the mean electrostatic potential, HSE06's valence-band top lies 0.85 eV below r²SCAN's, and its conduction-band bottom 0.28 eV above r²SCAN's, whose gap is 2.26 eV with the supercell's settings. Unless it is said below, a deep level stays put while those edges move, so its depth changes by that edge's shift.", "The level (−2/−3) isn't settled: at a charge of −2, not every starting structure settled in the search for a distortion that traps its hole. It isn't known whether the defect can turn positive.", "At a charge of −3, its 6 nearest O (at first 2.38 to 2.69 Å away) move by 0.1 to 0.6 Å outwards.", "At a charge of −1 it or the atoms near it can rearrange, but the best such structure that was found misses being stable by 0.48 eV where it comes nearest: one O atom nearby moves 1.0 Å, and then has 1 O at 1.52 Å, while 3 other O atoms move 0.5 to 0.7 Å away from the site.", "These energies put the crystal 52 meV per atom above its competing phases of other formulas, so it is taken as level with them, which narrows the chemical potentials' range or fixes them.", "At a charge of +1 and −1 at least one starting structure didn't settle, or rearranged the whole cell, and is left out. At a charge of −1 or above, the vacancy's holes can bond the anions around it in many ways. So further starting structures brought those anions together, or moved one towards the empty site. The most promising new structures, if any, were also relaxed in r²SCAN, and count where it finds them clearly lower. A still lower one isn't ruled out.", "These further numbers aren't settled. At a charge of −2 the search for a trapped hole found one that is bound by 0.27 eV, but its atoms hadn't come to rest. The distortion that traps the hole costs 1.12 eV, so that its light would peak at 2.00 eV. With a calculated band mass of 0.93 free-electron masses, a hydrogen-like model would bind the hole at a charge of −2 by roughly 0.19 eV.", "Whether a charge more positive than −2 is stable isn't known, since that turns on an energy that this method can't give.", "These numbers aren't settled, and are only for information. With the Fermi level at the valence-band top, the formation energy came out at 4.96 eV at a charge of +1, 3.63 eV or less at 0, 3.65 eV or less at −1 and 3.74 eV or less at −2. A bound isn't a run's energy, but that of the next charge with a weakly bound carrier added.", "O₂ is taken as no richer than at 1000 K and 1 bar, and all else is at 0 K. With the Fermi level less than 2.09 eV below the conduction-band bottom its energy is below zero, so it would form until it had pushed the Fermi level back. No growth is in equilibrium with so unstable a crystal. Its own atoms' chemical potentials are on average 0.05 eV higher than those that are used, and one element's may be many times that, which would shift the formation energies, but not the levels.", "Only the nearest neighbours are listed, so longer bonds may be left out. HSE06 often makes so wide a gap too narrow, by a few tenths of an eV or, in the widest, by over 2 eV, so levels may lie further from one edge or both than is given, and one just inside the true gap may be missed. The edges' error also passes into the formation energies of charged states, and of those with a shallow or localised carrier."], "on_the_method": {"known_error": "This sort of defect wasn't checked systematically, but donors' levels deeper than 0.1 eV were 0.4 eV from measured ones on average, and anion vacancies' 0.6 eV; formation energies were 0.5 eV off for Schottky and Frenkel pairs, nearly all in halides, and a like calculation of neutral oxygen vacancies was 0.8 eV off."}}, "run_times": {"this_property": ["Our DFT code, r²SCAN single point (36 atoms, 18 k-points): 64 s on 4 vCPUs (AMD EPYC 7R43).", "Our DFT code, HSE06 single point (36 atoms, 18 k-points): 6.5 min on 16 vCPUs (AMD EPYC).", "Our DFT code, r²SCAN single point with band energies (36 atoms, 36 k-points, bands at 4 k-points): 33 s on 4 vCPUs (Intel Xeon 6975P-C).", "Our DFT code, r²SCAN DFPT Γ-point phonons, permittivity and Born charges with their ground state (36 atoms, 32 k-points, further k-points of its own for the field's response): 10 s on one H100 GPU.", "pydefect, finite-size charge corrections, 35 runs: 2 to 5 s each on 4 vCPUs, summing to 99 s.", "Its runs, timed or not, include those on the perfect crystal, and any on an element, but not those behind its hull of competing phases."]}}